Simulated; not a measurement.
{"formula": "C6H6S6", "space_group": "P2_1/c", "property": "refractive index and optical absorption", "method": {"name": "r²SCAN+rVV10 by independent particles, moved to HSE06's gap, without excitons, local fields, phonons or spin–orbit coupling", "program": "dft", "known_error": "In our tests on three crystals of molecules or rare-gas atoms the refractive index was 6 to 9% too high, partly because their relaxed cells are denser than the measured ones."}, "notes": ["Local fields, which are strong in a molecule or a molecular ion, would lower the index most along its bonds, and can halve the birefringence.", "The onsets rest on HSE06's gap, which is too narrow in such crystals, and leave out excitons, which lower a real edge and so take back much of that error, or reverse it. In our two tests, that gap lay 0.3 and 0.4 eV above the measured edge of absorption.", "Coordinates of k are in the reciprocal axes of the conventional cell.", "The remaining notes are on the crystal's structure and ground state.", "In a crystal of molecules, the gap in r²SCAN+rVV10 was typically 35 to 45% narrower than by G₀W₀ in our tests."], "caution": "The crystal's structure or ground state is in some doubt; see the notes after the results.", "structure": {"cell": {"a": 8.021, "b": 6.016, "c": 10.131, "beta": 103.6}, "sites": [["C", "4e", 0.069, 0.0606, 0.4728], ["C", "4e", 0.3915, 0.7245, 0.5675], ["C", "4e", 0.3991, 0.5741, 0.1252], ["H", "4e", 0.018, 0.2187, 0.4267], ["H", "4e", 0.5028, 0.6164, 0.5933], ["H", "4e", 0.5182, 0.525, 0.1949], ["S", "4e", 0.1356, 0.5904, 0.8376], ["S", "4e", 0.2206, 0.6223, 0.4419], ["S", "4e", 0.2538, 0.1429, 0.606]], "relaxed_in": "r²SCAN+rVV10", "starting_structure": "a measured one from the Crystallography Open Database"}, "values": {"refractive_index_at_long_wavelengths": 2.06, "electronic_permittivity": 4.22, "refractive_index_at_589_nm": 2.13, "refractive_index_at_589_nm_by_polarisation": {"at 35° from a": 1.93, "at 48° from c": 2.13, "along b": 2.32}, "birefringence_at_long_wavelengths": 0.325, "birefringence_at_589_nm": 0.389, "abbe_number": 18, "onset_of_direct_absorption_at_1_per_μm_eV": 3.34, "onset_above_band_gap_eV": 0.0, "onset_of_direct_absorption_at_10_per_μm_eV": 3.83, "direct_absorption_at_589_nm_per_μm": 0, "efficiency_of_an_ideal_solar_cell_0.5_μm_thick_by_direct_absorption_percent": 2.0}, "ground_state": {"method": "r²SCAN+rVV10", "program": "dft", "energy_above_hull_meV_per_atom": 220, "magnetic_order": "none"}, "notes_on_the_results": {"notes": ["Every transition is moved up by 0.85 eV, which makes the least direct gap 3.34 eV, as in HSE06. That is also its band gap.", "The transition across r²SCAN+rVV10's least direct gap, at a point near k = (0.5, 0.44, 0), is weak: its Kane energy 2|p|²/m is 0.44 eV, as a mean over polarisations. That is summed over the 2 transitions within about 0.03 eV of the lowest. The first transition at that point whose mean Kane energy is 1 eV or more lies 1.35 eV higher.", "Some polarisation reaches 1 per μm at 3.34 eV, and at 3.78 eV all of them do, a spread of 0.44 eV. The first polarisation lies along b and the last nearly perpendicular to the bc plane, 90° apart.", "Up to 10 eV, the mean ε₂, smoothed by 0.1 eV, has peaks of 1.8 at 4.1 eV, 3.3 at 5.4 eV, 4.3 at 7.2 eV and 4.6 at 8.4 eV.", "The remaining notes are on the crystal's structure and ground state.", "Another structure of this formula, a measured one (COD 2007879) in space group P2_1/c too, made of separate C₄H₄S₄ molecules, lies 67 meV per atom below the crystal."]}, "run_times": {"this_property": ["HSE06 single point with band energies (36 atoms, 24 k-points, bands at 5 k-points): 17 s on 16 vCPUs (AMD EPYC).", "r²SCAN+rVV10 single point with independent-particle optics (36 atoms, 36 k-points, 18-point k-mesh for the optics, 170 bands, k·p interpolation between the k-points): 21 s on 16 vCPUs (AMD EPYC).", "r²SCAN+rVV10 single point with independent-particle optics (36 atoms, 36 k-points, 1 k-point for the optics, 51 empty bands): 17 s on 16 vCPUs (AMD EPYC).", "Together these used 15 vCPU-minutes."]}}